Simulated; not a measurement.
{"formula": "Ca2HfO4", "space_group": "Pbca", "property": "electronic permittivity and Born charges", "method": {"name": "HSE06 perturbation theory, with the ions held, on the structure from r²SCAN", "program": "dft", "known_error": "In our tests of HSE06 on 19 crystals without moments, the electronic permittivity was typically 2% from the measured one, and at worst 35% too low."}, "notes": ["The indices and the reflectance, at normal incidence, hold well below the gap and above the vibrations, and the polarisability is by Clausius and Mossotti's relation. A single permittivity is a mean over directions, and the single index and the reflectance follow from the mean electronic permittivity. The principal indices are listed lowest first, and the birefringence is their spread.", "Tensors have x along a and y in the plane of a and b, and a Born tensor is that of the atom at its site's listed position, with a row for each direction of the field. An element's sites are numbered in the structure's order.", "The structure's stability wasn't tested in HSE06.", "The values leave out spin–orbit coupling.", "The remaining notes are on the crystal's structure and ground state.", "The gap in r²SCAN is typically 20 to 30% too narrow, by our tests."], "caution": "Some of these results are doubtful; see the notes after them.", "values": {"electronic_permittivity": 3.52, "refractive_index": 1.88, "principal_refractive_indices": [1.869, 1.877, 1.883], "birefringence": 0.014, "reflectance_below_the_gap": 0.093, "electronic_polarisability_Å3_per_formula_unit": 10.5, "electronic_permittivity_tensor": [[3.55, 0, 0], [0, 3.52, 0], [0, 0, 3.49]], "born_charges_e": [{"site": "Ca", "mean": 2.35, "tensor": [[2.32, 0.04, 0.01], [0.09, 2.27, 0.03], [0.15, 0.12, 2.47]]}, {"site": "Hf", "mean": 5.12, "tensor": [[5.36, 0.35, 0.1], [-0.18, 5.3, -0.14], [-0.36, -0.27, 4.72]]}, {"site": "O1", "mean": -2.38, "tensor": [[-2.03, 0.05, 0.21], [0.1, -1.91, -0.01], [0.19, 0.06, -3.19]]}, {"site": "O2", "mean": -2.53, "tensor": [[-2.97, 1.03, 0.04], [1.06, -3.0, 0.1], [0, 0.07, -1.64]]}]}, "structure": {"cell": {"a": 5.639, "b": 5.766, "c": 11.841}, "sites": [["Ca", "8c", 0.0107, 0.0551, 0.3452], ["Hf", "4a", 0, 0, 0], ["O", "8c", 0.0955, 0.0416, 0.8321], ["O", "8c", 0.1971, 0.1989, 0.5337]], "relaxed_in": "r²SCAN", "starting_structure": "a calculated one from the Alexandria database"}, "ground_state": {"method": "r²SCAN", "program": "dft", "energy_above_hull_meV_per_atom": 37, "magnetic_order": "none"}, "notes_on_the_results": {"notes": ["Those differ slightly, which adds to the error of any difference between the runs, and can by itself fail a check.", "The field's k-mesh was a little too coarse. So HSE06's response is corrected by two thirds of the change that r²SCAN shows from that mesh to a converged one, since HSE06's electronic permittivity changed by about that share in our tests. Uncorrected, the mean electronic permittivity is 3.50.", "The remaining notes are on the crystal's structure and ground state.", "Another structure of this formula, one from the Materials Project in space group Pbam, lies 34 meV per atom below the crystal."]}, "run_times": {"this_property": ["HSE06 single point (28 atoms, 8 k-points): 18 s on 16 vCPUs (AMD EPYC).", "HSE06 DFPT permittivity and Born charges with their ground state (28 atoms, 8 k-points): 16 min on 16 vCPUs (AMD EPYC).", "r²SCAN DFPT permittivity and Born charges with their ground state (28 atoms, 8 k-points): 99 s on 16 vCPUs (AMD EPYC).", "r²SCAN DFPT permittivity and Born charges with their ground state (28 atoms, 24 k-points, further k-points of its own for the field's response): 19 s on 16 vCPUs (AMD EPYC).", "Together these used 4.9 vCPU-hours."]}}